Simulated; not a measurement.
{"material": "amorphous SiO₂/largely crystalline HfO₂ with an oxide layer of 75% Li and 25% Ga", "family": "dipole layers between amorphous silica and largely crystalline hafnia", "design": {"dopant": "Li", "codopant": "Ga", "share": 25}, "added_cations_1e14_per_cm2": {"Ga": 1.81, "Li": 5.44}, "method": "Learned potentials made this structure. NEP89 quenched the two films, and PET-MAD relaxed them, and then, with every mass set to 25 u, melted the middle of the stack at 5000 K, held it at 3200 K for 4.5 ps, cooled it to 1400 K in 9 ps and then to 100 K, and relaxed it. r²SCAN at 500 eV (PAW, Γ point, dipole correction) then relaxed it for up to 12 steps, towards 0.12 eV/Å. Atoms tagged 0 stayed where the potentials put them, and those tagged 2 moved as one body. The undoped stacks' and crystalline oxides' values were calculated beforehand in the DFT code, with the same PAW files. A threshold shift is the vacuum step of a blank, which is the same stack with a layer of HfO₂, less this stack's.", "check_against_measurements": "This method missed its check: for six elements, differences between mean shifts were 0.32 V off, where 0.25 was allowed and predicting no change gives 0.44. That supports a large change's direction, and not its size. The other quantities are unchecked. No measured shift was compared for Ga. No measured shift was compared for Li.", "limits": "There is no silicon channel, gate metal or fixed charge, and the layer was put at the interface by hand. The potentials have no explicit long-range electrostatics. PET-MAD's energies favour large dipoles more than r²SCAN's do, so it probably exaggerates differences between layers. The slab's free faces can set its gap. The melt's height is fixed by an assumed volume for each oxide, which the added thickness mostly repeats.", "note": "This is one small glass. Its step scatters from glass to glass by 0.6 to 1.2 V, depending on the layer, so only the mean of many is a prediction. A state's shares are as the DFT code divides it among the atoms, and another division would give other shares.", "zero_of_the_shifts": "The blank only adds HfO₂ to HfO₂, which should shift nothing, yet its vacuum step lies 0.26 ± 0.05 V from that of the stack with no layer, for an unknown cause. So the zero of these shifts is unsure by about that much, and those from the blank were mostly more negative than the measured ones.", "threshold_shift_of_all_cells_V": {"mean": -0.715, "standard_error": 0.075, "cells": 126, "mean_from_the_stack_with_no_layer": -0.449}, "r2SCAN": {"vacuum_step_hafnia_less_silica_eV": -1.222, "slab_gap_eV": 4.466, "highest_filled_state_shares": {"Si": 0.03, "O": 0.94, "Hf": 0.0, "Ga": 0.01, "Li": 0.01}, "lowest_empty_state_shares": {"Si": 0.0, "O": 0.4, "Hf": 0.6, "Ga": 0.0, "Li": 0.0}, "threshold_shift_V": 0.601, "largest_force_left_eV_per_angstrom": 0.119, "dopants": {"Ga": {"effective_coordination_number": 4.43, "oxygen_bond_angstrom": 1.861, "share_of_its_oxygens_on_Si": 0.33, "share_of_its_oxygens_on_Hf": 0.67}, "Li": {"effective_coordination_number": 2.99, "oxygen_bond_angstrom": 1.95, "share_of_its_oxygens_on_Si": 0.43, "share_of_its_oxygens_on_Hf": 0.57}}, "Si_O_Si_bridges": 44, "oxygens_on_one_Si": 9, "O_O_bonds": 0}, "structure_from_the_learned_potentials": {"cell_angstrom": [10.5, 10.5, 28.0], "elements": "Si O O Si Si O O O O Si O O O Si O Si O Si O O O O Si O Si Si Si Si O O Si O O O Si Si Si Si O O O O Si O O O Si O O O O O O O O Si O O O O O O O O O Si O Si O Si O Si O O O Hf O O Hf O Hf Hf Hf O O Hf Hf O Hf O O O Hf O Hf O O O O O Hf Hf O O Hf O Hf O O O O O O Hf Hf O O Hf O O O O O Hf O Hf O O O Hf O Hf O O O Hf Hf O O Hf O O O O Ga Ga O Li O Li O O O Li Li Li Li O", "tags": "01111010111010101101110001110011001101001000010100111111110111100010000121221121212121122221121111212221221111211112212212112222221221121211212111111111111111", "positions_angstrom": [[6.169, 8.598, 8.693], [8.18, 2.138, 12.223], [10.039, 3.19, 9.981], [8.305, 0.579, 11.609], [7.85, 5.7, 14.592], [3.147, 6.063, 6.934], [1.521, 6.285, 14.834], [7.966, 6.501, 6.191], [5.171, 8.286, 9.942], [7.231, 5.762, 11.677], [6.739, 5.686, 15.745], [3.481, 0.656, 8.354], [4.264, 3.093, 12.035], [1.668, 5.991, 7.624], [3.898, 5.145, 13.354], [1.436, 3.488, 6.325], [1.373, 9.508, 12.105], [2.248, 0.275, 12.696], [7.749, 8.847, 8.885], [9.287, 6.248, 15.15], [4.9, 1.34, 10.363], [9.774, 8.22, 10.854], [9.06, 3.06, 6.671], [9.16, 4.525, 7.315], [2.323, 1.757, 8.542], [10.19, 4.305, 11.16], [4.625, 4.85, 11.919], [2.343, 6.084, 10.553], [2.502, 4.258, 5.312], [5.231, 5.897, 5.534], [8.652, 7.71, 9.725], [8.75, 4.958, 11.439], [0.892, 1.212, 9.063], [1.892, 6.64, 9.104], [4.614, 7.76, 11.363], [9.012, 3.046, 13.28], [6.396, 6.218, 6.678], [10.352, 8.932, 12.277], [6.425, 4.864, 7.615], [9.197, 1.808, 7.704], [6.289, 4.354, 11.665], [5.918, 7.503, 7.534], [6.14, 3.351, 7.038], [2.119, 2.193, 6.989], [5.834, 2.175, 8.108], [2.93, 2.856, 9.561], [3.899, 4.96, 5.962], [4.96, 8.627, 12.636], [10.445, 3.09, 5.73], [4.702, 3.563, 6.289], [0.418, 8.037, 16.503], [2.343, 1.309, 11.436], [0.975, 5.322, 11.122], [10.424, 3.546, 12.666], [3.003, 7.385, 11.299], [3.573, 2.191, 10.902], [3.567, 5.035, 10.634], [8.928, 0.788, 10.114], [7.493, 2.953, 6.156], [5.474, 3.17, 15.319], [7.52, 6.881, 10.519], [9.323, 10.193, 12.49], [8.03, 4.06, 14.113], [9.209, 6.753, 8.522], [0.376, 6.528, 6.704], [5.028, 0.92, 8.772], [6.801, 0.08, 11.566], [9.854, 1.72, 9.187], [5.696, 10.062, 8.272], [9.309, 6.097, 7.074], [1.32, 4.409, 7.685], [0.195, 7.154, 15.032], [7.322, 9.959, 20.87], [7.474, 6.387, 13.185], [2.068, 2.223, 22.636], [5.572, 3.595, 21.16], [7.178, 8.722, 17.09], [0.694, 0.499, 16.711], [3.824, 6.178, 22.263], [2.167, 6.086, 18.651], [2.072, 3.593, 21.163], [0.654, 1.946, 15.325], [9.071, 8.845, 21.163], [6.375, 0.692, 14.208], [5.575, 5.033, 22.687], [7.367, 1.995, 18.595], [0.254, 7.092, 18.443], [7.321, 7.433, 20.679], [0.324, 6.18, 22.263], [0.319, 7.432, 20.679], [9.072, 7.474, 22.636], [5.502, 8.576, 19.058], [7.108, 2.098, 15.273], [5.574, 10.283, 22.686], [2.125, 4.511, 17.198], [3.749, 0.334, 13.289], [8.777, 6.031, 18.378], [9.107, 3.286, 19.114], [2.069, 7.473, 22.638], [3.811, 0.555, 16.942], [2.071, 8.844, 21.164], [7.324, 6.18, 22.262], [3.817, 7.432, 20.68], [5.57, 0.756, 18.915], [0.322, 0.93, 22.261], [0.322, 9.958, 20.873], [0.256, 1.764, 18.621], [5.732, 6.084, 18.402], [0.291, 5.393, 17.265], [0.013, 2.973, 17.016], [0.318, 2.182, 20.677], [5.668, 3.348, 18.929], [6.918, 0.917, 16.846], [5.561, 4.502, 17.019], [7.355, 7.401, 18.567], [9.072, 10.283, 22.686], [3.816, 2.182, 20.677], [3.835, 1.898, 18.642], [0.324, 4.709, 20.874], [2.073, 10.282, 22.687], [2.094, 0.713, 18.827], [5.569, 2.225, 22.632], [1.991, 3.307, 18.937], [3.912, 7.076, 18.444], [2.075, 5.032, 22.688], [3.822, 0.931, 22.261], [9.069, 2.225, 22.632], [3.822, 4.708, 20.873], [5.57, 7.474, 22.635], [9.072, 3.596, 21.161], [3.821, 5.697, 16.74], [7.323, 0.931, 22.259], [3.821, 9.958, 20.873], [1.895, 8.57, 18.906], [3.872, 8.547, 17.034], [5.572, 8.846, 21.162], [2.181, 9.786, 17.364], [7.318, 2.184, 20.676], [7.605, 3.455, 17.027], [5.56, 9.866, 17.443], [9.073, 5.033, 22.686], [9.17, 8.454, 19.004], [7.323, 4.71, 20.871], [9.027, 0.79, 18.584], [9.23, 4.391, 17.594], [5.491, 10.31, 12.893], [5.415, 6.37, 11.655], [4.212, 3.46, 13.954], [3.849, 3.251, 17.216], [6.298, 2.492, 11.428], [9.252, 2.05, 14.57], [2.07, 3.35, 15.307], [10.358, 8.075, 13.673], [3.877, 2.052, 15.743], [3.497, 6.398, 14.762], [1.95, 4.791, 13.815], [8.87, 9.706, 17.557], [1.345, 0.851, 13.895]]}, "structure_after_r2SCAN": {"cell_angstrom": [10.5, 10.5, 28.0], "elements": "Si O O Si Si O O O O Si O O O Si O Si O Si O O O O Si O Si Si Si Si O O Si O O O Si Si Si Si O O O O Si O O O Si O O O O O O O O Si O O O O O O O O O Si O Si O Si O Si O O O Hf O O Hf O Hf Hf Hf O O Hf Hf O Hf O O O Hf O Hf O O O O O Hf Hf O O Hf O Hf O O O O O O Hf Hf O O Hf O O O O O Hf O Hf O O O Hf O Hf O O O Hf Hf O O Hf O O O O Ga Ga O Li O Li O O O Li Li Li Li O", "tags": "01111010111010101101110001110011001101001000010100111111110111100010000121221121212121122221121111212221221111211112212212112222221221121211212111111111111111", "positions_angstrom": [[6.169, 8.598, 8.693], [8.114, 2.031, 12.149], [10.002, 3.204, 9.916], [8.312, 0.488, 11.512], [7.819, 5.516, 14.551], [3.147, 6.063, 6.934], [1.474, 6.163, 14.508], [7.966, 6.501, 6.191], [5.173, 8.27, 9.945], [7.142, 5.614, 11.634], [6.846, 5.41, 15.836], [3.481, 0.656, 8.354], [4.149, 2.988, 12.095], [1.668, 5.991, 7.624], [3.933, 5.099, 13.336], [1.436, 3.488, 6.325], [1.311, 9.381, 11.815], [2.265, 0.037, 12.453], [7.749, 8.847, 8.885], [9.244, 6.18, 14.971], [4.875, 1.308, 10.371], [9.703, 8.163, 10.804], [9.06, 3.06, 6.671], [9.16, 4.525, 7.315], [2.323, 1.757, 8.542], [10.152, 4.278, 11.12], [4.578, 4.691, 11.907], [2.306, 6.046, 10.557], [2.502, 4.258, 5.312], [5.231, 5.897, 5.534], [8.592, 7.662, 9.709], [8.69, 4.835, 11.479], [0.892, 1.212, 9.063], [1.892, 6.64, 9.104], [4.665, 7.591, 11.324], [9.02, 2.933, 13.166], [6.396, 6.218, 6.678], [10.308, 8.87, 12.164], [6.425, 4.864, 7.615], [9.197, 1.808, 7.704], [6.239, 4.165, 11.676], [5.918, 7.503, 7.534], [6.14, 3.351, 7.038], [2.119, 2.193, 6.989], [5.834, 2.175, 8.108], [2.934, 2.826, 9.575], [3.899, 4.96, 5.962], [5.216, 8.269, 12.65], [10.445, 3.09, 5.73], [4.702, 3.563, 6.289], [0.45, 7.768, 16.328], [2.203, 1.302, 11.422], [0.886, 5.349, 11.1], [10.438, 3.418, 12.555], [3.04, 7.311, 11.303], [3.51, 2.105, 10.921], [3.437, 4.916, 10.683], [8.982, 0.727, 10.067], [7.493, 2.953, 6.156], [5.516, 2.875, 15.068], [7.516, 6.764, 10.505], [9.331, 10.156, 12.444], [8.102, 3.904, 14.089], [9.209, 6.753, 8.522], [0.376, 6.528, 6.704], [5.028, 0.92, 8.772], [6.863, -0.117, 11.315], [9.854, 1.72, 9.187], [5.696, 10.062, 8.272], [9.309, 6.097, 7.074], [1.32, 4.409, 7.685], [0.17, 7.003, 14.811], [7.304, 9.35, 20.576], [7.288, 6.18, 13.184], [2.05, 1.614, 22.342], [5.554, 2.986, 20.866], [7.176, 8.234, 16.812], [0.736, 0.124, 16.44], [3.806, 5.569, 21.969], [2.105, 5.504, 18.439], [2.054, 2.984, 20.868], [0.696, 1.61, 15.066], [9.053, 8.236, 20.869], [6.35, 0.473, 13.903], [5.557, 4.424, 22.392], [7.358, 1.426, 18.294], [0.226, 6.578, 18.2], [7.302, 6.824, 20.385], [0.306, 5.571, 21.969], [0.301, 6.823, 20.384], [9.054, 6.865, 22.342], [5.476, 8.018, 18.748], [7.135, 1.78, 15.029], [5.556, 9.674, 22.392], [2.067, 3.968, 17.025], [3.827, -0.051, 12.724], [8.795, 5.472, 18.216], [9.114, 2.7, 18.826], [2.051, 6.864, 22.344], [3.793, -0.002, 16.63], [2.053, 8.235, 20.87], [7.306, 5.571, 21.968], [3.799, 6.823, 20.386], [5.559, 0.185, 18.625], [0.304, 0.321, 21.966], [0.304, 9.348, 20.578], [0.256, 1.186, 18.326], [5.653, 5.534, 18.258], [0.258, 4.972, 16.912], [0.142, 2.55, 16.828], [0.3, 1.572, 20.382], [5.626, 2.774, 18.629], [6.807, 0.491, 16.507], [5.508, 4.004, 16.854], [7.306, 6.81, 18.223], [9.054, 9.674, 22.392], [3.797, 1.572, 20.383], [3.807, 1.316, 18.332], [0.306, 4.1, 20.579], [2.055, 9.673, 22.393], [2.084, 0.113, 18.564], [5.551, 1.616, 22.338], [2.009, 2.708, 18.696], [3.837, 6.556, 18.19], [2.057, 4.423, 22.394], [3.804, 0.322, 21.967], [9.051, 1.616, 22.338], [3.804, 4.099, 20.579], [5.552, 6.865, 22.34], [9.054, 2.986, 20.866], [3.777, 5.172, 16.548], [7.305, 0.322, 21.965], [3.803, 9.348, 20.579], [1.934, 7.988, 18.624], [3.83, 7.991, 16.721], [5.553, 8.236, 20.868], [2.128, 9.243, 17.052], [7.299, 1.575, 20.382], [7.621, 2.969, 16.809], [5.536, 9.32, 17.144], [9.055, 4.424, 22.392], [9.133, 7.896, 18.714], [7.305, 4.101, 20.576], [9.008, 0.237, 18.21], [9.249, 3.885, 17.362], [5.59, 10.01, 12.603], [5.399, 6.149, 11.42], [3.956, 3.43, 14.06], [3.795, 2.674, 16.895], [6.208, 2.331, 11.536], [9.305, 1.826, 14.367], [2.008, 3.105, 14.988], [10.337, 8.036, 13.555], [4.085, 1.436, 15.402], [3.411, 6.254, 14.709], [1.849, 4.636, 13.599], [8.881, 9.117, 17.24], [1.594, 0.378, 13.873]]}, "run_times": ["melt and quench of 2 cells with the learned potential PET-MAD, 64 runs (158 atoms): 2,067 to 6,569 s each on 4 vCPUs (AMD EPYC, Intel Xeon).", "r²SCAN relaxation, 126 runs (158 atoms): 96 to 869 s each on 16 vCPUs (AMD EPYC, Intel Xeon).", "HSE06 single point, 4 runs (158 atoms): 362 to 880 s each on 16 vCPUs (AMD EPYC, Intel Xeon)."]}